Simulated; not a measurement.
{"formula": "Ca5Pd2Sb", "space_group": "I4/mcm", "property": "optical response and colour of a metal", "method": {"name": "r²SCAN", "program": "dft", "known_error": "In our tests on 21 metals, its reflectance near 633 nm missed the measured one by 4 percentage points in the median, but by 19 to 28 in copper, TiN and AuAl₂, and in an earlier test by 38 in VN."}, "notes": ["The spectrum is that of independent particles, without local fields or spin–orbit coupling. The free electrons' damping isn't calculated, but taken as 0.1 eV. The transitions between bands are smeared by 0.1 eV, and their lifetimes, which would smooth peaks and dips, are left out.", "A reflectance is a flat surface's at normal incidence, and the colour is that of its mirror reflection in daylight. They and ε are means over polarisations. The film is free-standing and has that mean ε, and the sunlight is AM1.5G. The sphere is far smaller than the wavelength, and a value for a range is a mean over photon energy. The dip is the lowest clear local minimum from 390 to 750 nm, and its place is only rough.", "The lowest plasmon is taken as the first energy at which ε₁ rises through zero with an ε₂ under 2, or under 5 if that zero is sharp. The strongest peak of energy loss can lie far higher. Over 8 eV ε₁ often grazes zero, so the plasmon can be many eV wide, and another zero could have counted. Its energy hasn't been tested against measurement."], "values": {"unscreened_plasma_energy_of_free_electrons_eV": 2.29, "least_unscreened_plasma_energy_over_polarisations_eV": 1.88, "polarisation_of_plasmon_and_onset": "across c", "lowest_plasmon_eV": 10.68, "interband_onset_eV": null, "reflectance_percent": {"450 nm": 37, "550 nm": 37, "633 nm": 42, "650 nm": 41}, "permittivity_at_633_nm": {"ε1": 0.25, "ε2": 9.9}, "dip_in_reflectance": {"wavelength_nm": 470, "reflectance_percent": 36}, "interband_ε2": {"0.5 eV": 48, "0.75 eV": 34, "1 eV": 21, "1.25 eV": 13, "1.5 eV": 13, "2 eV": 9.4, "3 eV": 8.3, "5 eV": 4.5}, "colour_CIELAB": {"L*": 68, "a*": 3, "b*": 2, "C*": 3}, "sunlight_absorbed_by_an_opaque_piece_percent": 52, "daylight_through_a_10_nm_film_percent": 45, "width_of_hyperbolic_range_eV": 0.0, "absorption_of_a_small_sphere_in_water_um2_per_um3": {"400 to 700 nm": 23, "700 to 1350 nm": 11}, "mean_interband_ε2_from_800_to_2500_nm": 24}, "structure": {"cell": {"a": 7.849, "c": 14.485}, "sites": [["Ca", "4c", 0, 0, 0], ["Ca", "16l", 0.1695, 0.6695, 0.137], ["Pd", "8h", 0.3765, 0.8765, 0], ["Sb", "4a", 0, 0, 0.25]], "relaxed_in": "r²SCAN", "starting_structure": "a calculated one, made by putting other elements into a structure from the Materials Project or the Crystallography Open Database and relaxing it with the learned potential PET-OMat"}, "ground_state": {"method": "r²SCAN", "program": "dft", "energy_above_hull_meV_per_atom": 24, "magnetic_order": "none"}, "notes_on_the_results": {"notes": ["The free electrons' plasma energy is 2.29 eV (2.5 across c and 1.9 along c). The plasmon is given for light polarised across c, where the crystal conducts best. That polarisation's ε₁ first rises through zero at 2.15 eV, but with an ε₂ of 8.1 that is too damped to count as a plasmon. The lowest zero that is sharp, or has little loss, is the plasmon at 10.68 eV.", "For light polarised across c, the ε₂ of the transitions between bands is already over 1 at 0.3 eV, the lowest energy that is looked at, so no onset is given. A clear window, in which it stays under 1 just above the plasmon, is looked for only where the plasmon lies under 5 eV.", "At 633 nm, by axis, ε is −1.1 + 10i across c and 3.0 + 9.0i along c. Depending on the polarisation, it reflects 45% across c and 36% along c, a contrast of 10 points by the unrounded values.", "The absorption of a small sphere of it in water has no strong, clear peak between 0.5 and 5 eV, but rises to 97 μm² per μm³ by 5 eV. The sphere's plasmon needs ε₁ near −3.5 and a small ε₂.", "From 1.51 eV to 2.15 eV, ε₁ is negative for one polarisation and positive for another, and that is the widest of several such stretches. But to count as hyperbolic it has to be larger in size than ε₂ in both, and no such range is 0.05 eV wide. Within that stretch it comes nearest at 1.72 eV, where ε is −1.9 + 9.8i across c and 1.6 + 8.7i along c."]}, "run_times": {"this_property": ["r²SCAN single point with independent-particle optics (16 atoms, 147 k-points, 294 bands, k·p interpolation between the k-points): 3.4 min on 4 vCPUs (AMD EPYC)."]}}